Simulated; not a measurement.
{"fragment": "SiH3SiH2SiH2", "formula": "Si3H7", "covered_by": "Nb*, 26 in the cell, or 16.9 a nm²", "face": "NbSi₂(10-12)", "about": "Part of a network of reactions for the thermal atomic layer deposition of NbSi2 on itself. The slab was cut from the crystal at rev-vdW-DF2's lattice (a = 4.810, c = 6.607 Å), and is 7.6 Å thick, with its lowest 52% of atoms held and Si outermost. In rev-vdW-DF2 it had the lowest surface energy, by only 1 to 3%, of 24 endings of 6 low-index faces that aren't polar, each in its smallest cell, at chemical potentials midway between those of the film's equilibria with its two neighbouring solids. In rev-vdW-DF2's tests of this slab with Cl, CO and an adatom, a finer k-mesh than the energies' moved an energy of adsorption by up to 0.006 eV (0.5%), a wider cell (where the site was the same) by 0.01 eV (1.0%), and more held layers by 0.03 eV (2.5%), where the percentages are of those energies' mean size.", "method": "Plane-wave PAW DFT in our DFT code. rev-vdW-DF2 made the structures and vibrations, from starts that learned potentials proposed, and r²SCAN+rVV10, optB88-vdW and RPBE are single points on those structures. optB88-vdW is close kin to rev-vdW-DF2, so their agreement shows little. RPBE has no dispersion, so it binds large fragments too weakly, to the slab and to each other. A star marks what is adsorbed. Energies are electronic, with no zero-point energy unless they say so. PET-MAD ran with D3 dispersion. The slab is Nb27Si60, with its lowest 45 atoms held, in a cell of 1.53 nm² by 27.5 Å, with a dipole correction. Its k-mesh is 2×2 shifted for structures and 3×3 shifted for energies, which are extrapolated from a Gaussian smearing of 0.2 eV. Each energy had a search for lower electronic states. rev-vdW-DF2's also tested for a magnet, and the other methods have spin only where it found one. In a bond or a structure the slab's atoms are marked (s) and the layer's (l), and z is from the slab's highest atom under the layer alone. Atoms count as bonded within 1.22 times the sum of their covalent radii plus 0.1 Å, and hollows of different stacking aren't told apart. Wavenumbers are with the slab held still, so by the reduced mass the stretch of a bond to one of its atoms is too low, by up to about half where that atom is much the lighter. The layer is held still too, so the stretch of a heavy atom's bond to one of its light atoms can be several times too low. The layer serves as the surface. Its atoms stay near their places in the lowest arrangement found in which all touch the slab, and none of the slab's moves by over about 1.8 Å. Each energy is taken against that layer alone. Whatever the equation names is added to the whole layer. Whether such a layer would form, or last at a process's temperature, isn't tested here.", "the_layer_alone_in_rev-vdW-DF2": {"copies_by_their_bonds": {"Nb to 1 Si": 9, "Nb to 1 Nb and 2 Si": 4, "Nb to 2 Nb and 5 Si": 3, "Nb to 1 Nb and 3 Si": 3, "Nb to 3 Nb and 4 Si": 3, "Nb to 2 Nb and 3 Si": 2, "Nb to 1 Nb and 1 Si": 1, "Nb to 2 Nb and 4 Si": 1}, "contacts_of_bonding_length_between_copies": {"Nb–Nb": 82}, "it_rebuilds_the_face": "It moves atoms of the slab by up to about 1.8 Å."}, "known_errors": ["Against 9 binding energies of H, O and small molecules on Ru, Rh and Ir, derived from measurements, the mean absolute error was 0.33 eV (29% of the mean size) in rev-vdW-DF2, 0.49 (43%) in r²SCAN+rVV10, 0.33 (29%) in optB88-vdW and 0.29 (25%) in RPBE. In rev-vdW-DF2, all of them were too strong. RPBE's error is mostly that of NH₃ and two alkanes, which it binds too weakly or not at all. In rev-vdW-DF2, 7 differences between them of over 0.2 eV (0.61 on average) were 25% off, and 100% had the right sign. So rev-vdW-DF2 missed our pass mark (0.2 eV and 25%, with differences under 50% off and 85% right in sign). Trends between faces are barely tested. No measured case had a halogen, a precursor or a large ligand, or was on Mo or a compound.", "That check is of clean faces. Among spectators only two values were checked, water's binding among O on Ru and CO's barrier to burning among O on Rh (with 0.44 of a layer, against the measured 0.5), and the mean absolute error was 0.18 eV (20% of the mean size) in rev-vdW-DF2, 0.33 (37%) in r²SCAN+rVV10, 0.18 (21%) in optB88-vdW and 0.27 (30%) in RPBE. These are too few for a pass.", "A lower arrangement may exist. A fragment that is no step's reactant has seldom had such a start.", "Of 161 random states and tops on covered faces, a search twice as long from another seed found one lower by over 0.1 eV for 29 (18%), by 1.12 eV at most, and only a higher one for 25. It found one for 1 of the 2 that had none.", "In 14 random cases with no spin in the narrower cells, VASP's r²SCAN+rVV10 gave the saddles' heights over their two ends within 0.008 eV of this program's on average (1.0% of their mean size), and 0.04 eV at worst."], "search": "The learned potential PET-MAD relaxed 112 starts, and then 64 changes to the lowest. Another learned potential relaxed the lowest again, with more starts. DFT relaxed 3 of the proposed structures.", "reaction": "3 SiH4(g) → SiH3SiH2SiH2* + 2.5 H2(g)", "its_energy_eV": {"covered": {"rev-vdW-DF2": -3.99, "r²SCAN+rVV10": -4.31, "optB88-vdW": -3.77, "RPBE": -2.68, "range": "1.63 eV, 44% of their mean size (0.54 eV without RPBE)", "signs": "agree"}}, "in_rev-vdW-DF2": {"bonded": "Si to 4 Nb; H to 1 Nb (×5); Si to 1 Nb; Si to 2 Nb", "bonds_to_the_slab_Å": {"Si1–Nb(l)": [2.58, 2.7, 2.85, 3.01], "H2–Nb(l)": [2.11], "H3–Nb(l)": [2.03], "Si4–Nb(l)": [2.92], "H6–Nb(l)": [2.05], "Si7–Nb(l)": [2.62, 2.64], "H9–Nb(l)": [1.93], "H10–Nb(l)": [1.95]}, "own_bonds_Å": {"Si1–H2": 1.63, "Si1–H3": 1.64, "Si1–Si4": 2.38, "Si4–H5": 1.5, "Si4–H6": 1.58, "Si4–Si7": 2.37, "Si7–H8": 1.5, "Si7–H9": 1.71, "Si7–H10": 1.7}, "bader_charge_e": -1.54, "bader_charges_e": {"Si1": 0.56, "Si4": 0.99, "Si7": 1.27}, "work_function_eV": {"the_layer_alone": 4.13, "with_it": 4.32}, "wavenumbers_cm-1": "90 108 176 198 201 236 290 376 396 412 429 469 483 550 595 609 675 706 905 1064 1074 1170 1202 1331 1353 1388 1418 1671 2074 2117", "structure_Å": "Si1 0.00 0.00 2.35; H2 0.67 1.49 2.32; H3 -1.48 0.48 2.86; Si4 0.89 -0.93 4.35; H5 0.12 -0.60 5.59; H6 0.41 -2.43 4.23; Si7 3.26 -0.93 4.26; H8 3.85 -0.95 5.63; H9 3.45 -2.61 4.05; H10 3.46 0.75 4.07; Nb(l) 0.59 -2.95 2.26; Nb(l) -0.37 -1.28 0.14; Nb(l) -2.19 0.76 0.97; Nb(l) -0.05 2.12 0.44; Nb(l) 3.99 0.55 2.20; Nb(l) 3.37 -2.45 2.12"}, "notes": ["So that value says nothing of the layer's effect, and isn't given."], "doubts": ["Some of these results are doubtful; see the notes after them."], "notes_on_the_results": {"doubts": ["SiH3SiH2SiH2* moves an atom of the slab or the layer by 1.46 Å, so it doesn't simply lie on the face as that was cut.", "In rev-vdW-DF2 2 of 3 starts of SiH3SiH2SiH2* didn't stay as they were. The lowest of those became SiH2SiH2SiH2* + H*, 0.47 eV below the given state, which may be short-lived.", "The layer itself may not last. In rev-vdW-DF2 a structure of it in which one of the slab's atoms left its site lay 1.15 eV lower, and was set aside."]}, "run_times": ["a search for a fragment's layers with the learned potential PET-MAD (117 atoms): 2,998 s on 16 vCPUs (AMD EPYC).", "anneals by molecular dynamics, and relaxations with a learned potential, and not DFT (113 atoms): 100 s on one shared H100.", "relaxations with a learned potential, and not DFT, 2 runs (113 to 123 atoms): 2 to 23 s each on one shared H100.", "rev-vdW-DF2 relaxation of a slab in our DFT code, 8 runs (113 to 123 atoms): 219 to 581 s each on 16 vCPUs (AMD EPYC, Intel Xeon).", "rev-vdW-DF2 single point on a slab in our DFT code, with a search for lower electronic states, 6 runs (113 to 123 atoms): 48 to 1,297 s each on 16 vCPUs (AMD EPYC, Intel Xeon).", "a search for a fragment's poses with the learned potential PET-MAD (123 atoms): 1,518 s on 16 vCPUs (AMD EPYC).", "r²SCAN+rVV10 single point on a slab in our DFT code, with a search for lower electronic states, 3 runs (113 to 123 atoms): 213 to 320 s each on 16 vCPUs (AMD EPYC, Intel Xeon).", "optB88-vdW single point on a slab in our DFT code, with a search for lower electronic states, 3 runs (113 to 123 atoms): 86 to 297 s each on 16 vCPUs (AMD EPYC, Intel Xeon).", "RPBE single point on a slab in our DFT code, with a search for lower electronic states, 3 runs (113 to 123 atoms): 57 to 103 s each on 16 vCPUs (AMD EPYC, Intel Xeon).", "rev-vdW-DF2 force constants of an adsorbate by finite differences in our DFT code, 2 runs (123 atoms): 566 to 624 s each on 16 vCPUs (AMD EPYC)."]}